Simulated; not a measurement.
{"formula": "C10H14Cl4", "space_group": "P2_1", "property": "Bader charges", "method": {"name": "r²SCAN+rVV10, with Bader's analysis of the density", "program": "our DFT code", "known_error": "In our tests on over 100 crystals, our DFT code's and VASP's mean charges of an element differed by 0.01 e in the median, and by about 0.3 e at most, in perchlorates, where our DFT code's match a calculation with all the electrons."}, "notes": ["Sites are numbered by element in the order of the structure's list, and are given only where an element's atoms differ by 0.05 e or more.", "A Bader charge is not an oxidation state: in a salt it's usually smaller, and in an alloy it also counts how the atoms share the space.", "Our own script averages the atoms' charges, and gives any maximum of the density on a bond between two like atoms of a non-metal or metalloid to those atoms.", "The remaining notes are on the crystal's structure and ground state.", "In a crystal of molecules, the gap in r²SCAN+rVV10 was typically 35 to 45% narrower than by G₀W₀ in our tests."], "structure": {"cell": {"a": 7.088, "b": 7.828, "c": 10.845, "beta": 103.98}, "sites": [["C", "2a", 0.0155, -0.0119, 0.173], ["C", "2a", 0.0779, 0.7311, 0.7061], ["C", "2a", 0.0809, 0.5384, 0.7216], ["C", "2a", 0.1269, 0.3063, 0.3275], ["C", "2a", 0.1263, 0.5, 0.3309], ["C", "2a", 0.2255, 0.0553, 0.1932], ["C", "2a", 0.2335, 0.2455, 0.2281], ["C", "2a", 0.2882, 0.0259, 0.0714], ["C", "2a", 0.3525, 0.1431, 0.0033], ["C", "2a", 0.3549, 0.9424, 0.2961], ["H", "2a", 0.0052, 0.4774, 0.6327], ["H", "2a", 0.0123, 0.8498, 0.1593], ["H", "2a", 0.0519, 0.5481, 0.2371], ["H", "2a", 0.0517, 0.5479, 0.4006], ["H", "2a", 0.1534, 0.7913, 0.7954], ["H", "2a", 0.1659, 0.3174, 0.1423], ["H", "2a", 0.2302, 0.4917, 0.7445], ["H", "2a", 0.2753, 0.5478, 0.355], ["H", "2a", 0.2701, 0.8953, 0.036], ["H", "2a", 0.2978, 0.9301, 0.3802], ["H", "2a", 0.3685, 0.815, 0.2582], ["H", "2a", 0.3846, 0.2878, 0.2574], ["H", "2a", 0.3768, 0.2768, 0.0272], ["H", "2a", 0.4996, 0.9982, 0.3264], ["Cl", "2a", 0.1379, 0.5688, 0.9766], ["Cl", "2a", 0.2202, 0.7915, 0.5963], ["Cl", "2a", 0.2549, 0.2346, 0.4869], ["Cl", "2a", 0.3948, 0.094, 0.8557]], "relaxed_in": "r²SCAN+rVV10", "starting_structure": "a measured one from the Crystallography Open Database"}, "values": {"mean_charges_e": {"C": 0.05, "H": 0.05, "Cl": -0.3}, "charges_of_unlike_sites_e": {"C1": 0.1, "C2": 0.13, "C3": 0.03, "C4": 0.15, "C5": -0.01, "C6": 0.09, "C7": -0.01, "C8": 0.03, "C9": -0.02, "C10": -0.03, "H1": 0.07, "H2": 0.07, "H3": 0.02, "H4": 0.06, "H5": 0.08, "H6": 0.04, "H7": 0.05, "H8": 0.03, "H9": 0.07, "H10": 0.04, "H11": 0.01, "H12": 0.05, "H13": 0.12, "H14": 0.04, "Cl1": -0.33, "Cl2": -0.29, "Cl3": -0.31, "Cl4": -0.27}, "mean_basin_volumes_Å3": {"C": 8.4, "H": 6.3, "Cl": 29.4}}, "ground_state": {"method": "r²SCAN+rVV10", "program": "our DFT code", "energy_above_hull_meV_per_atom": 111, "magnetic_order": "none"}, "notes_on_the_results": {"notes": ["The remaining notes are on the crystal's structure and ground state.", "Its volume ends 7% smaller than in the measured structure from which it began. The calculation leaves out thermal and zero-point expansion."]}, "run_times": {"this_property": ["Our DFT code, r²SCAN+rVV10 single point with Bader charges (56 atoms, 72 k-points): 29 s on 16 vCPUs (AMD EPYC)."]}}